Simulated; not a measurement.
{"formula": "Li2HgHfF8", "space_group": "I-4", "property": "effective masses", "method": {"name": "r²SCAN without spin–orbit coupling or phonons, as the bare bands' conductivity masses, averaged over each edge's carriers at 300 K", "program": "The DFT code and BoltzTraP2 26.3.1", "known_error": "We have no test on bands as narrow as its holes', whose masses depend strongly on the functional, and whose real carriers often hop as small polarons, while in our tests the electrons' masses of 12 semiconductors were 8% off HSE06's."}, "notes": ["A carrier's mass is the harmonic mean over directions.", "The distance to the next band is the least at one k-point, among the states within 0.1 eV of the edge.", "Spin–orbit coupling on its heavy atoms can change the masses markedly.", "Coordinates of k are in the reciprocal axes of the conventional cell.", "The remaining notes are on the crystal's structure and ground state.", "The gap of a halide in r²SCAN is typically 25 to 35% too narrow, by our tests.", "With spin–orbit coupling a gap in r²SCAN is usually too narrow, so it needn't be nearer the real one than the gap without."], "structure": {"cell": {"a": 5.107, "c": 10.688}, "sites": [["Li", "2a", 0, 0, 0], ["Li", "2c", 0, 0.5, 0.25], ["Hg", "2b", 0, 0, 0.5], ["Hf", "2d", 0, 0.5, 0.75], ["F", "8g", 0.1434, 0.2868, 0.9099], ["F", "8g", 0.1877, 0.7841, 0.3171]], "relaxed_in": "r²SCAN", "starting_structure": "a calculated one, made by putting other elements into a structure from the Materials Project or the Crystallography Open Database and relaxing it with the learned potential PET-OMat"}, "values": {"electron_mass_mₑ": 0.97, "electron_masses_by_direction_mₑ": {"in the ab plane": 0.98, "along c": 0.96}, "electron_density_of_states_mass_mₑ": 0.94, "effective_density_of_conduction_states_at_300_K_per_cm3": 2.3e+19, "conduction_bottom_at": "Γ", "distance_to_the_next_conduction_band_eV": 2.76, "hole_mass_mₑ": 20, "hole_masses_by_direction_mₑ": {"in the ab plane": 16, "along c": 38}, "hole_density_of_states_mass_mₑ": 31, "effective_density_of_valence_states_at_300_K_per_cm3": 4.2e+21, "valence_top_at": "near k = (0.22, 0.39, 0.11)", "distance_to_the_next_valence_band_eV": 0.11}, "ground_state": {"method": "r²SCAN", "program": "dft", "energy_above_hull_meV_per_atom": 0, "magnetic_order": "none"}, "run_times": {"this_property": ["r²SCAN single point with band energies, 3 runs (12 atoms, 75 k-points): from 12 s (bands at 1 k-point) to 32 s (bands at 59 k-points) on 4 vCPUs (Intel Xeon), summing to 75 s.", "r²SCAN single point with band energies, 3 runs (12 atoms, 75 k-points): from 10 s to 37 s (both of those: bands at 320 k-points) on 16 vCPUs, summing to 67 s.", "BoltzTraP2, band interpolation and Boltzmann transport (12 atoms, 5 bands, 382 irreducible k-points): 6 s on 4 vCPUs (Intel Xeon).", "Together these used 23 vCPU-minutes."]}}